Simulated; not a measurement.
{"formula": "CaY3Ir8", "space_group": "R3m", "property": "electric field gradients and quadrupole couplings", "method": {"name": "r²SCAN", "program": "dft", "known_error": "These runs use's own PAW data, which differ from the ground state's."}, "notes": ["The gradients are for atoms at rest. Vzz is the tensor's principal value of largest size. A coupling is the size of eQVzz/h, for the isotope's tabulated quadrupole moment Q (Stone, IAEA, INDC(NDS)-0833, 2021). A site's number counts its element's sites in the structure's order.", "Spin–orbit coupling is left out, which can move the gradients at and beside Ir. In our tests it moved some heavy elements' by next to nothing, and Bi's in Bi₂Se₃ by over half."], "caution": "Some of these results are doubtful; see the notes after them.", "values": {"sites": {"Ca": {"Vzz_1e21_V_per_m2": -0.02}, "Y1": {"Vzz_1e21_V_per_m2": 0.92, "asymmetry": 0.0}, "Y2": {"Vzz_1e21_V_per_m2": 0.04, "asymmetry": 0.0}, "Y3": {"Vzz_1e21_V_per_m2": -0.73, "asymmetry": 0.0}, "Ir1": {"Vzz_1e21_V_per_m2": -22.0, "asymmetry": 0.0, "Vzz_axis": "along c", "isotope": "191Ir", "quadrupole_coupling_size_MHz": 433, "highest_NQR_line_MHz": 217}, "Ir2": {"Vzz_1e21_V_per_m2": -22.0, "asymmetry": 0.0, "Vzz_axis": "along c", "isotope": "191Ir", "quadrupole_coupling_size_MHz": 434, "highest_NQR_line_MHz": 217}, "Ir3": {"Vzz_1e21_V_per_m2": -21.8, "asymmetry": 0.0, "Vzz_axis": "at 35° to its shortest bond (to Ir)", "isotope": "191Ir", "quadrupole_coupling_size_MHz": 430, "highest_NQR_line_MHz": 215}, "Ir4": {"Vzz_1e21_V_per_m2": -22.2, "asymmetry": 0.01, "Vzz_axis": "at 35° to its shortest bond (to Ir)", "isotope": "191Ir", "quadrupole_coupling_size_MHz": 438, "highest_NQR_line_MHz": 219}}}, "structure": {"cell": {"a": 5.328, "c": 26.112}, "sites": [["Ca", "3a", 0, 0, 0], ["Y", "3a", 0, 0, 0.1237], ["Y", "3a", 0, 0, 0.5009], ["Y", "3a", 0, 0, 0.6272], ["Ir", "3a", 0, 0, 0.3131], ["Ir", "3a", 0, 0, 0.8129], ["Ir", "9b", 0.1661, 0.8339, 0.3968], ["Ir", "9b", 0.1671, 0.8329, 0.8958]], "relaxed_in": "r²SCAN", "starting_structure": "a calculated one from the Alexandria database"}, "ground_state": {"method": "r²SCAN", "program": "dft", "energy_above_hull_meV_per_atom": 0, "magnetic_order": "none"}, "notes_on_the_results": {"notes": ["By Löwdin's projections in the DFT code, Ir1's d orbitals hold 8.01 electrons, and dxy + dx²−y² − (dxz + dyz)/2 − dz² is +0.29, with z along the axis of Vzz; Ir2's d orbitals hold 7.99 electrons, and dxy + dx²−y² − (dxz + dyz)/2 − dz² is +0.27, with z along the axis of Vzz; Ir4's d orbitals hold 8.00 electrons, and dxy + dx²−y² − (dxz + dyz)/2 − dz² is +0.27, with z along the axis of Vzz. These counts move charge from anions to cations, so they compare only between sites with like neighbours, and to about 0.03 electron. A positive imbalance makes Vzz more positive, but uneven p orbitals, which aren't counted, often outweigh it.", "The gradient at Ir1, Ir2, Ir3 and Ir4 is less sure than the known error says.", "At Ca, Y1, Y2 and Y3, a coarser mesh of k-points may change the gradient by up to a quarter, or by 0.04 × 10²¹ V/m² where it is small.", "At Ca the asymmetry comes out as 0.00, and 43Ca's coupling and highest NQR line as 0.017 and 0.004 MHz. Only Vzz is given as a value, and it shows only that the gradient is near zero, since in a metal so small a one may be mostly the k-mesh's noise."]}, "run_times": {"this_property": ["r²SCAN single point with electric field gradients (12 atoms, 864 k-points): 2.6 min on 4 vCPUs (Intel Xeon).", "r²SCAN single point with electric field gradients on a coarser k-mesh as a check (12 atoms, 500 k-points): 1.7 min on 4 vCPUs (Intel Xeon).", "r²SCAN single point (12 atoms, 500 k-points): 66 s on 4 vCPUs (AMD EPYC).", "Together these used 22 vCPU-minutes."]}}